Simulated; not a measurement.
{"formula": "Nb2RhIr", "space_group": "P4/mmm", "property": "optical response and colour of a metal", "method": {"name": "r²SCAN", "program": "dft", "known_error": "In our tests on 21 metals, its reflectance near 633 nm missed the measured one by 4 percentage points in the median, but by 19 to 28 in copper, TiN and AuAl₂, and in an earlier test by 38 in VN."}, "notes": ["The spectrum is that of independent particles, without local fields or spin–orbit coupling. The free electrons' damping isn't calculated, but taken as 0.1 eV. The transitions between bands are smeared by 0.1 eV, and their lifetimes, which would smooth peaks and dips, are left out.", "A reflectance is a flat surface's at normal incidence, and the colour is that of its mirror reflection in daylight. They and ε are means over polarisations. The film is free-standing and has that mean ε, and the sunlight is AM1.5G. The sphere is far smaller than the wavelength, and a value for a range is a mean over photon energy.", "The lowest plasmon is taken as the first energy at which ε₁ rises through zero with an ε₂ under 2, or under 5 if that zero is sharp. The strongest peak of energy loss can lie far higher. Over 8 eV ε₁ often grazes zero, so the plasmon can be many eV wide, and another zero could have counted. Its energy hasn't been tested against measurement."], "values": {"unscreened_plasma_energy_of_free_electrons_eV": 7.68, "polarisation_of_plasmon_and_onset": "none, as they are those of the mean ε", "lowest_plasmon_eV": 12.62, "interband_onset_eV": null, "reflectance_percent": {"450 nm": 64, "550 nm": 60, "633 nm": 56, "650 nm": 56}, "permittivity_at_633_nm": {"ε1": 9.2, "ε2": 31}, "interband_ε2": {"0.5 eV": 42, "0.75 eV": 26, "1 eV": 18, "1.25 eV": 10, "1.5 eV": 13, "2 eV": 30, "3 eV": 23, "5 eV": 14}, "colour_CIELAB": {"L*": 82, "a*": -2, "b*": -4, "C*": 4}, "sunlight_absorbed_by_an_opaque_piece_percent": 35, "daylight_through_a_10_nm_film_percent": 12, "width_of_hyperbolic_range_eV": 0.0, "absorption_of_a_small_sphere_in_water_um2_per_um3": {"400 to 700 nm": 8.5, "700 to 1350 nm": 5.8}, "mean_interband_ε2_from_800_to_2500_nm": 20}, "structure": {"cell": {"a": 4.04, "c": 3.857}, "sites": [["Nb", "2e", 0, 0.5, 0.5], ["Rh", "1a", 0, 0, 0], ["Ir", "1c", 0.5, 0.5, 0]], "relaxed_in": "r²SCAN", "starting_structure": "a calculated one from the Alexandria database"}, "ground_state": {"method": "r²SCAN", "program": "dft", "energy_above_hull_meV_per_atom": 26, "magnetic_order": "none"}, "notes_on_the_results": {"notes": ["The free electrons' plasma energy is 7.68 eV (7.6 across c and 7.8 along c). The mean ε₁ first rises through zero at 1.47 eV, but with an ε₂ of 14 that is too damped to count as a plasmon. The lowest zero that is sharp, or has little loss, is the plasmon at 12.62 eV.", "Up to 8 eV, the mean ε₂ of the transitions between bands has a local peak of 36 at 2.4 eV. It is already over 1 at 0.3 eV, the lowest energy that is looked at, so no onset is given. A clear window, in which it stays under 1 just above the plasmon, is looked for only where the plasmon lies under 5 eV.", "At 633 nm, depending on the polarisation, it reflects 59% across c and 52% along c, a contrast of 7 points.", "Between 0.5 and 5 eV, a small sphere of it in water absorbs with its most prominent peak at 1.42 eV, where its cross-section for each volume is 12 μm² per μm³ and ε is −2.8 + 12i for the polarisation that absorbs most. By 5 eV that cross-section has risen further, to 40. The sphere's plasmon needs ε₁ near −3.5 and a small ε₂.", "From 3.14 eV to 4.34 eV, ε₁ is negative for one polarisation and positive for another, and that is the widest of several such stretches. But to count as hyperbolic it has to be larger in size than ε₂ in both, and no such range is 0.05 eV wide. Within that stretch it comes nearest at 3.56 eV, where ε is −6.6 + 15i across c and 4.2 + 17i along c."]}, "run_times": {"this_property": ["r²SCAN single point with independent-particle optics (4 atoms, 896 k-points, 448-point k-mesh for the optics, 72 bands, k·p interpolation between the k-points): 33 s on 4 vCPUs (AMD EPYC)."]}}